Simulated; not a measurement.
{"material": "amorphous La₇₂Al₂₈ oxide", "nominal_atomic_percent": {"Al": 11.2, "La": 28.8, "O": 60.0}, "how_its_cells_were_made": "The learned potential PET-MAD-S 1.6 cooled 6 melts of about 100 atoms (starting temperature 3600 to 4100 K) at 79 to 91 K/ps, with its pressure corrected to DFT's, to 45% of their starting temperature, and then to 300 K in a few ps. VASP, in r²SCAN+rVV10 without spin, then relaxed each glass's atoms and volume at 0 K. Springs kept the hot anions from pairing. So fast a quench leaves more disorder than a real glass has, and the composition may really crystallise or unmix.", "cell": "Number 1 of 6. One cell's values scatter about the glass's.", "atoms_in_the_cell": {"Al": 11, "La": 29, "O": 60}, "structure": {"method": "A learned potential's quench, last relaxed in r²SCAN+rVV10 by our DFT code.", "cubic_cell_side_angstrom": 11.659, "positions_angstrom": {"Al": [[3.41, 8.82, 1.44], [6.84, 6.79, 10.55], [4.56, 10.62, 3.49], [6.61, 1.7, 3.04], [0.62, 7.78, 2.38], [1.69, 11.24, 5.4], [4.2, 9.1, 10.16], [11.13, 3.64, 4.47], [7.23, 6.79, 7.5], [9.87, 8.49, 7.66], [5.37, 2.76, 7.86]], "La": [[4.24, 6.26, 8.34], [1.24, 11.24, 0.86], [5.38, 5.22, 1.64], [6.51, 0.12, 5.78], [10.2, 0.92, 3.21], [3.76, 8.91, 6.22], [5.99, 4.21, 5.18], [10.29, 6.43, 10.52], [8.45, 3.4, 1.24], [10.34, 9.35, 4.17], [10.09, 0.23, 6.8], [9.58, 6.12, 2.95], [0.02, 3.16, 9.25], [2.72, 5.79, 3.73], [2.25, 6.52, 11.53], [6.92, 9.95, 8.9], [3.38, 0.27, 8.15], [0.29, 6.49, 6.28], [3.33, 3.15, 10.75], [2.39, 3.29, 6.37], [9.71, 0.55, 10.67], [0.86, 9.33, 9.22], [3.28, 2.12, 2.75], [8.76, 9.33, 1.0], [5.82, 0.56, 0.03], [7.53, 3.67, 9.7], [0.38, 3.76, 1.33], [9.29, 3.94, 6.8], [6.7, 7.62, 4.51]], "O": [[10.44, 11.05, 1.3], [3.0, 9.04, 11.4], [5.75, 7.57, 6.92], [0.56, 7.56, 4.14], [9.6, 4.67, 9.05], [6.73, 5.95, 8.96], [1.02, 6.14, 1.89], [7.49, 5.19, 2.88], [11.15, 7.45, 8.31], [10.28, 3.36, 2.92], [0.53, 11.34, 10.39], [3.98, 5.35, 10.44], [10.63, 8.15, 1.96], [1.92, 10.25, 6.92], [10.36, 5.13, 5.02], [5.3, 0.55, 3.35], [4.83, 10.75, 10.02], [6.9, 5.27, 11.51], [8.04, 1.17, 2.19], [8.25, 8.06, 8.11], [5.57, 8.0, 10.3], [5.53, 9.65, 4.59], [10.54, 2.47, 11.59], [10.47, 2.31, 5.43], [10.0, 8.15, 5.96], [7.69, 5.82, 6.14], [10.35, 10.05, 8.29], [3.06, 4.1, 1.51], [3.8, 7.13, 1.67], [1.06, 4.54, 10.84], [1.16, 3.98, 4.2], [2.68, 6.53, 6.21], [7.87, 11.48, 7.55], [3.87, 3.71, 4.41], [3.04, 10.72, 4.37], [7.72, 10.77, 11.03], [0.41, 7.8, 10.87], [4.76, 1.54, 6.81], [9.98, 5.2, 0.87], [5.85, 2.85, 1.92], [7.04, 2.27, 4.62], [1.76, 9.06, 2.03], [4.5, 4.2, 7.32], [1.0, 1.48, 2.18], [3.25, 8.48, 8.78], [2.02, 1.13, 6.09], [0.07, 11.13, 4.76], [7.04, 3.19, 7.45], [8.3, 7.66, 11.05], [3.53, 1.23, 0.49], [8.27, 8.32, 3.07], [4.54, 10.05, 1.86], [8.93, 11.23, 4.8], [7.69, 1.95, 11.14], [0.31, 4.28, 7.2], [9.91, 1.81, 8.55], [2.27, 2.38, 8.79], [5.28, 2.33, 9.57], [5.08, 6.18, 3.96], [5.08, 10.48, 7.28]]}}, "density": {"method": "The volume that VASP's r²SCAN+rVV10 gave after the learned potential's quench.", "known_error": "It was 4% from the measured density (root mean square) in 45 oxide glasses and dense films.", "g_per_cm3": 5.54}, "thermal_conductivity": {"method": "Calculated by the harmonic theory of Allen and Feldman, in r²SCAN+rVV10 without spin, by our plane-wave PAW DFT code. That relaxed the cell's atoms again at its volume, to 0.003 eV/Å, and found its force constants by perturbation theory, at 500 eV and Γ. They were interpolated to 4×4×4 wavevectors, with the long-ranged forces of the Born charges. A mode's diffusivity sums its couplings to the others by the heat flux, and we gave that sum's delta function a Gaussian's standard deviation of 0.89 meV, which is four spacings of the lower half of the modes. The modes have Bose–Einstein statistics, and the structure is frozen at every temperature. Anharmonicity, the long free paths of sound waves, any electrons' heat and a film's interfaces are left out.", "known_error": "It usually reads low, and it failed its check on films. For about 55 bulk oxide glasses at room temperature, it gave a median 0.8 of the measured value, and 0.65 to 1.1 for eight in ten. About a quarter of those were measured as diffusivities, which we multiplied by our own heat capacities. For 19 oxide and nitride films the median was 0.8 too, but that range was 0.5 to 1.6, and it predicted the changes between one laboratory's films no better than assuming none. In–Zn and In–Ga–Zn oxides read 0.45 to 0.75, and no oxide of Hf or Zr could be checked. Other temperatures are nearly unchecked, and the cold values can be much lower still, as Si₃N₄'s was at 100 K.", "at_300_k_w_per_m_k": 0.739, "along_x_y_and_z_at_300_k_w_per_m_k": [0.731, 0.723, 0.761], "by_temperature_w_per_m_k": {"100 K": 0.423, "150 K": 0.558, "200 K": 0.645, "250 K": 0.701, "300 K": 0.739, "400 K": 0.783, "500 K": 0.807, "600 K": 0.82}}, "dielectric_response": {"method": "Perturbation theory in r²SCAN+rVV10 by our DFT code, on a shifted 2×2×2 mesh, with the ions' part from the harmonic modes at Γ. One soft mode can dominate that part in a cell.", "known_error": "These weren't themselves checked against measurements. In 356 oxide cells both constants were a median 2% above those of a method in VASP, whose static constant erred by about 25% against measured oxides. That one was 1.6 to 1.8 times too high for five of nine films with much La or Zr, and only 0.4 to 0.6 of the four highest measured constants, those of Nb₂O₅, SrTa₂O₆, LaLuO₃ and a bismuth borate.", "electronic_dielectric_constant": 3.89, "static_dielectric_constant": 21.7, "mean_born_charges_e": {"Al": 2.62, "La": 4.0, "O": -2.41}}, "run_times": ["r²SCAN+rVV10 relaxation, perturbation theory with a field and Allen–Feldman sums in our DFT code (100 atoms): 682 s on 16 vCPUs (AMD EPYC)."]}